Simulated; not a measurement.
{"formula": "Zr4AuGaN2", "space_group": "P-6m2", "property": "relaxed structure and formation energy", "method": {"name": "r²SCAN", "program": "dft", "known_error": "On compounds other than oxides and halides in our tests, it missed measured formation enthalpies by 0.06 eV per atom and volumes by 1.6% on average. Its competing phases and elements may have used any of our builds. Put on one zero, their energies agreed within 0.13 meV per atom in nine of ten, but about one magnetic run in fifty ended in another state."}, "notes": ["A learned potential took the relaxation's first steps, and DFT finished it. No distortion of lower symmetry was looked for, except any that an order of spins or orbitals brings, so the crystal may be unstable against one.", "The values with spin–orbit coupling rest on a further run, with no atom moved. All the others leave it out.", "The hull is built from a list of measured and predicted phases of these elements, in the same method. Most of those were relaxed by a learned potential and then loosely by DFT, which in a few left the potential's cell as it was.", "In our tests the cohesive energies of 22 transition metals missed by 0.4 eV per atom on average, and a compound carries its elements' errors in proportion.", "The states at the Fermi level are averaged over about 0.1 eV.", "A label such as Zr1 counts that element's sites, in the structure's order.", "Our list of phases has no other structure of this formula, so none was compared."], "structure": {"cell": {"a": 3.287, "c": 13.953}, "sites": [["Zr", "2g", 0, 0, 0.3405], ["Zr", "2h", "1/3", "2/3", 0.1608], ["Au", "1a", 0, 0, 0], ["Ga", "1d", "1/3", "2/3", 0.5], ["N", "2i", "2/3", "1/3", 0.2497]], "relaxed_in": "r²SCAN", "before_relaxation": {"source": "a calculated one from the Open Quantum Materials Database", "space_group": "P-6m2", "cell": {"a": 3.292, "c": 14.041}, "sites": [["Zr", "2g", 0, 0, 0.3415], ["Zr", "2h", "1/3", "2/3", 0.162], ["Au", "1a", 0, 0, 0], ["Ga", "1d", "1/3", "2/3", 0.5], ["N", "2i", "2/3", "1/3", 0.2511]]}}, "values": {"formation_energy_eV_per_atom": -1.237, "energy_above_hull_meV_per_atom": 93, "cohesive_energy_eV_per_atom": 6.06, "band_gap_eV": 0.0, "states_at_fermi_level_per_eV_per_atom": 0.4, "unenhanced_sommerfeld_coefficient_mJ_per_K2_per_mol_of_atoms": 0.95, "density_g_per_cm3": 8.39, "volume_Å3_per_atom": 16.32, "magnetic_order": "none", "formation_energy_with_spin_orbit_eV_per_atom": -1.245, "band_gap_with_spin_orbit_eV": 0.0, "states_at_fermi_level_with_spin_orbit_per_eV_per_atom": 0.42, "dimensions_of_bonding": 3, "is_polar": false, "nearest_neighbours_Å": {"Zr–N": 2.27, "Zr–Ga": 2.92, "Zr–Au": 2.94}, "neighbours": {"Zr1": "3 N at 2.28 Å, 3 Ga at 2.92 Å and 9 Zr (3 at 3.15 and 6 at 3.29 Å)", "Zr2": "3 N at 2.27 Å, 3 Au at 2.94 Å and 9 Zr (3 at 3.15 and 6 at 3.29 Å)", "Au": "6 Zr at 2.94 Å and 6 Au at 3.29 Å [anticuboctahedron]", "Ga": "6 Zr at 2.92 Å and 6 Ga at 3.29 Å [anticuboctahedron]", "N": "6 Zr (3 at 2.27 and 3 at 2.28 Å) [NZr₆ octahedron]"}, "lowest_mixture_of_other_formulas": [{"formula": "Zr2AuN", "space_group": "Cmcm", "share_of_atoms": 0.5, "formation_energy_eV_per_atom": -1.321, "structure_is_from": "Alexandria"}, {"formula": "ZrGa", "space_group": "I4_1/amd", "share_of_atoms": 0.25, "formation_energy_eV_per_atom": -0.724, "structure_is_from": "the Materials Project"}, {"formula": "ZrN", "space_group": "P6_3/mmc", "share_of_atoms": 0.25, "formation_energy_eV_per_atom": -1.953, "structure_is_from": "our own calculations"}], "energy_above_that_mixture_meV_per_atom": 93}, "notes_on_the_results": {"notes": ["Through its 3 N, each Zr shares edges with 3 Zr, and corners with 9 Zr (Zr–N–Zr 92 to 179°). That count leaves out Au and Ga.", "The formation energy is relative to ω-Zr (lower in r²SCAN than its usual form), fcc Au, α-Ga and N₂ molecules.", "The ZrN in the mixture lies 16 meV per atom below a measured form, which is in space group Fm-3m (COD 1538058).", "No lower state came from starting with parallel spins."]}, "run_times": {"relaxation_and_ground_state": ["The learned potential PET-MAD, first guess at the structure, which DFT may not use (8 atoms): 13 s on 4 vCPUs (AMD EPYC).", "r²SCAN single point, 5 runs (8 atoms): from 9 s (363 k-points, light settings) to 24 s (900 k-points) on 4 vCPUs (AMD EPYC), summing to 83 s.", "r²SCAN relaxation (8 atoms, 363 k-points, 5 steps): 14 s on 4 vCPUs (AMD EPYC).", "r²SCAN single point with band energies (8 atoms, 432 k-points, bands at 150 k-points): 24 s on 4 vCPUs (AMD EPYC).", "r²SCAN single point with density of states (8 atoms, 243 k-points, 1,944-point k-mesh for the density of states): 12 s on 4 vCPUs (AMD EPYC).", "r²SCAN+SOC single point with density of states (8 atoms, 243 k-points, 1,944-point k-mesh for the density of states): 29 s on 16 vCPUs (AMD EPYC).", "Together these used 17 vCPU-minutes."]}}